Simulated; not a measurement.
{"formula": "Bi2W2O9", "space_group": "Pbcn", "property": "vacancy", "of": {"defect": "W vacancy", "charge": 0}, "method": {"name": "r²SCAN supercell, relaxed in a fixed cell", "program": "dft", "known_error": "In 25 pure metals the vacancy's energy was 0.3 eV from the measured one on average and up to 1.1 eV off, and five vacancies other than O's in compounds with a gap were 0.2 to 1.1 eV too low; no alloy or metallic compound was checked, and of magnetic compounds only two oxides, whose O vacancies were 0.3 and 0.9 eV too high."}, "notes": ["Those differ slightly, which adds to the error of any difference between the runs, and can by itself fail a check.", "It is in a supercell of 208 atoms that repeats every 10.9 Å.", "In the compound the chemical potential of W is at most its element's, and wherever it is lower, the vacancy costs less by as much.", "Only the neutral defect was calculated, though in a crystal with a gap a charged one may cost less.", "The values leave out spin–orbit coupling."], "caution": "Some of these results are doubtful; see the notes after them.", "structure": {"cell": {"a": 23.837, "b": 5.437, "c": 5.458}, "sites": [["Bi", "8d", 0.1963, 0.2282, 0.134], ["W", "8d", 0.0764, 0.2543, 0.6666], ["O", "4c", 0, 0.6911, 0.25], ["O", "8d", 0.0655, 0.0423, 0.4256], ["O", "8d", 0.0879, 0.4695, 0.9937], ["O", "8d", 0.1514, 0.1809, 0.7269], ["O", "8d", 0.2498, 0.0121, 0.414]], "relaxed_in": "r²SCAN", "starting_structure": "a measured one from the Crystallography Open Database"}, "values": {"formation_energy_with_its_atom_put_in_its_element_eV": 13.29, "element_as": "bcc W (space group Im-3m)", "change_of_net_moment_muB": 0.0}, "ground_state": {"method": "r²SCAN", "program": "dft", "energy_above_hull_meV_per_atom": 0, "magnetic_order": "none"}, "notes_on_the_results": {"notes": ["With no atom moved, it would take 22.49 eV in a run without spin, and perhaps far less with spin.", "Relaxing moves the nearest atoms: 4 O by between 0.98 Å inwards and 0.12 Å outwards. That counts only the distance from the site, and the whole move is up to 2.20 Å. The distances that shorten by 0.4 Å or more, to under 3.6 Å, are 1 O–O from 2.73 to 1.33 Å, 2 O–O from 2.76 to 1.48 Å, 1 O–W from 4.21 to 2.98 Å, 1 O–W from 4.69 to 3.10 Å, 1 O–W from 4.09 to 3.42 Å, 1 O–W from 4.26 to 3.57 Å and 7 more, which may include new bonds.", "The crystal's gap in r²SCAN is 2.82 eV, and the vacancy leaves no level deep in it, and no free electrons or holes. Its filled levels lie up to about 0.3 eV above the valence band.", "A learned potential (PET-OMat) gave DFT its first guess. It also pushed the atoms around this vacancy to look for other minima, and the lowest that it reached in that way led DFT to the form that counts. Such a search can miss a still lower one. Six further starting structures for DFT had a new bond or two between the vacancy's anions. Those gave no clearly lower form. Also relaxed: the same site from a starting structure with bonded anions, 1.15 eV higher (its largest move is O's 1.66 Å, its shortest new contact is O–O at 1.20 Å and its highest filled level lies about 0.9 eV above the valence band); the same site from a starting structure with bonded anions, 1.34 eV higher (its largest move is O's 1.92 Å, its shortest new contact is O–O at 1.38 Å and its highest filled level lies about 0.4 eV above the valence band); the same site from a starting structure with bonded anions, 1.38 eV higher (its largest move is O's 1.64 Å and its shortest new contact is O–O at 1.28 Å); the same site from a starting structure with bonded anions, 1.63 eV higher; the same site from a starting structure with bonded anions, 1.83 eV higher; the same site from a starting structure with bonded anions, 1.95 eV higher; the same site from the undistorted crystal, 4.11 eV higher.", "The remaining notes are on the crystal's structure and ground state.", "Without spin–orbit coupling, a wide gap in r²SCAN of an oxide of Bi is typically within about 10% of the measured edge of absorption."]}, "run_times": {"this_property": ["Choice of a supercell: 1 s on 16 vCPUs (Intel Xeon).", "The learned potential PET-OMat, relaxations of a supercell with a vacancy (207 atoms, 1 defect position): 14 min on 16 vCPUs (AMD EPYC).", "r²SCAN relaxation in a fixed cell, 15 runs (3 k-points): from 2.7 min (207 atoms, spin-polarised, 2 steps) to 15 min (207 atoms, spin-polarised, 19 steps) on 16 vCPUs, summing to 2.2 h.", "r²SCAN single point, 19 runs: from 26 s (52 atoms, 48 k-points) to 5.6 min (207 atoms, 3 k-points, spin-polarised) on 16 vCPUs, summing to 64 min.", "r²SCAN single point (52 atoms, 12 k-points): 30 s on 4 vCPUs (AMD EPYC).", "r²SCAN single point, 4 runs (207 atoms, 3 k-points, spin-polarised): 13 to 39 min each on 16 vCPUs (AMD EPYC), summing to 81 min.", "Together these used 77 vCPU-hours.", "Its runs, timed or not, include those on the perfect crystal, but not any shared ones behind its element's energy."]}}